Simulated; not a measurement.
{"material": "amorphous Al₈₀B₂₀ oxynitride with 13% N", "family": "silicate glasses and oxynitrides", "design": {"base": "Al", "second": "B", "second_percent": 20, "third": null, "third_percent": 0, "fourth": null, "fourth_percent": 0, "nitrogen": 13}, "nominal_atomic_percent": {"Al": 33.22, "B": 8.3, "N": 7.6, "O": 50.88}, "method": "One cell of this glass, which learned potentials quenched from the melt and DFT then relaxed. One cell's values scatter about the glass's. Springs kept the hot anions from pairing. So fast a quench leaves more disorder than a real glass has, and the composition may really crystallise or unmix. VASP then calculated the cells in r²SCAN+rVV10 at one k-point, without spin. A cell counts as relaxed if no force is over 0.15 eV/Å. A learned potential proposes how the ions follow a strain or a field, and directions in which it slides are pinned. That can leave one cell's modulus a fifth too high. The moduli are Voigt's averages, an upper bound. Neighbours are counted within 1.32 times the cation's usual distance to its three nearest anions, and their means are over the cations. The mean bond length averages each kind of bond's median. The formation energy is from the elements' crystals and molecules, whose runs had their own cutoff and k-meshes, with no correction. The electrons' responses are plain r²SCAN's. The spectrum is of independent electrons on a finer mesh, with the empty bands raised by HSE06's shift. Tauc's line is fitted where α is 30,000 to 200,000 per cm, and no gap is given where it ends well below the cells' lowest transitions. The index is at 633 nm, from ε∞ in a finite field, with that spectrum's dispersion.", "check_against_measurements": {"summary": "Against measurements on dense films and bulk glasses of oxides and oxynitrides, this method's mean error, and its root-mean-square error in a change, were: density 1% low and 5% (45 cases); Young's modulus 18% low and 21% (29 cases); index 1% high and 3% (34 cases); dielectric constant κ 3% low and 37% (76 cases); Tauc gap 13% low and 23% (31 cases, and 1 with no value). Over amorphous materials of all sorts, they were 1% high and 2% for 50 bond lengths, and 1% high and 13% for 53 coordination numbers. No formation energy or thermal conductivity was compared.", "properties": {"density": {"bar": "met", "least_change_taken_as_resolved": "12%"}, "Young's modulus": {"bar": "missed, with an error in a change of 21% (23% among films), against a bar of 11% and 64% for predicting no change", "least_change_taken_as_resolved": "26%"}, "refractive index": {"bar": "missed, with an error in a change of 4.1% among films, against a bar of 3.5% and 19% for predicting no change", "least_change_taken_as_resolved": "7%"}, "dielectric constant κ": {"bar": "missed, with an error in a change of 37% (45% among films), against a bar of 15% and 90% for predicting no change", "least_change_taken_as_resolved": "57%"}, "Tauc gap": {"bar": "missed, with an error in a change of 23%, against a bar of 9% and 39% for predicting no change", "least_change_taken_as_resolved": "26%"}, "mean bond length": {"bar": "missed, with an error in a change of 2.7% among films, against a bar of 2% and 22% for predicting no change", "least_change_taken_as_resolved": "4%"}, "mean coordination number": {"bar": "missed, with an error in a change of 13% (15% among films), against a bar of 10% and 69% for predicting no change", "least_change_taken_as_resolved": "17%"}}}, "atoms_in_the_cell": {"Al": 33, "B": 8, "N": 7, "O": 51}, "density_g_per_cm3": 2.916, "youngs_modulus_gpa": 154.157, "mean_coordination": 4.244, "mean_bond_length_angstrom": 1.758, "formation_energy_ev_per_atom": -2.828, "static_dielectric_constant": 6.968, "refractive_index": 1.686, "tauc_gap_ev": 5.533, "bulk_modulus_gpa": 107.882, "shear_modulus_gpa": 61.084, "electronic_dielectric_constant": 2.795, "hse06_gap_between_levels_at_gamma_ev": 4.88, "failures": [], "structure_from_the_learned_potential": {"cubic_cell_side_angstrom": 10.267, "positions_angstrom": {"Al": [[7.883, 6.15, 3.968], [6.526, 8.339, 2.947], [6.109, 0.133, 6.147], [3.567, 7.349, 10.225], [7.501, 3.471, 2.234], [4.155, 1.111, 3.777], [7.166, 1.048, 2.656], [1.471, 9.692, 6.736], [8.512, 6.082, 8.838], [8.043, 1.435, 10.087], [4.209, 9.092, 7.753], [4.918, 9.948, 0.726], [2.783, 6.845, 6.998], [3.445, 8.347, 2.923], [4.537, 4.9, 1.087], [6.767, 7.144, 0.621], [3.882, 1.699, 6.89], [2.085, 10.032, 0.954], [3.169, 4.358, 6.083], [0.247, 9.9, 9.412], [6.385, 4.475, 6.35], [8.404, 2.197, 5.1], [0.748, 4.894, 8.41], [0.765, 6.959, 0.394], [0.918, 2.11, 5.458], [5.471, 7.195, 5.298], [10.176, 1.765, 2.333], [0.224, 7.161, 3.633], [1.301, 9.641, 3.823], [8.396, 9.249, 4.708], [2.539, 2.332, 10.0], [8.794, 0.593, 7.375], [4.553, 2.41, 1.542]], "B": [[8.024, 9.078, 9.331], [6.046, 0.33, 8.815], [4.614, 3.502, 8.216], [3.375, 4.16, 3.43], [0.547, 3.67, 0.538], [8.862, 3.174, 7.406], [9.496, 5.293, 1.84], [6.478, 4.945, 9.026]], "N": [[7.894, 7.713, 9.509], [10.227, 9.86, 7.68], [8.404, 1.939, 1.541], [10.153, 6.502, 1.942], [7.901, 0.446, 5.744], [4.789, 3.65, 6.803], [3.493, 8.782, 1.137]], "O": [[7.24, 7.877, 4.714], [4.11, 6.223, 6.018], [1.84, 7.903, 3.434], [3.516, 7.626, 8.438], [6.484, 5.566, 4.983], [9.353, 4.404, 7.919], [6.889, 5.45, 7.808], [2.55, 4.417, 4.454], [5.088, 9.583, 9.202], [3.54, 3.538, 0.623], [1.016, 2.84, 1.488], [0.01, 6.347, 9.105], [4.838, 1.092, 5.342], [5.6, 0.984, 7.628], [5.89, 3.644, 1.57], [7.337, 5.269, 10.04], [7.365, 9.892, 8.338], [5.074, 6.443, 0.386], [7.569, 9.775, 3.218], [8.815, 10.032, 10.09], [5.399, 0.938, 2.388], [9.786, 2.339, 6.561], [9.722, 4.454, 0.712], [5.355, 8.752, 6.407], [3.599, 1.075, 0.725], [3.736, 2.745, 3.181], [2.421, 2.617, 6.202], [0.985, 8.708, 0.179], [9.457, 6.257, 4.676], [9.967, 8.848, 4.14], [1.182, 3.602, 9.568], [8.53, 4.77, 2.73], [6.204, 8.814, 1.247], [1.404, 0.88, 9.92], [6.301, 1.083, 10.027], [2.052, 5.227, 7.274], [3.122, 10.024, 3.56], [5.379, 4.147, 9.183], [1.245, 0.41, 5.266], [3.652, 2.56, 8.559], [9.977, 2.229, 4.069], [2.323, 6.194, 0.211], [0.92, 0.29, 2.303], [3.061, 0.099, 7.332], [4.944, 7.929, 3.714], [8.476, 2.108, 8.466], [1.94, 8.112, 6.271], [7.178, 6.809, 2.371], [7.238, 2.473, 3.763], [3.921, 5.14, 2.7], [7.76, 3.338, 6.382]]}}, "structure_relaxed_by_dft": {"cubic_cell_side_angstrom": 10.249, "positions_angstrom": {"Al": [[7.879, 6.132, 3.961], [6.524, 8.327, 2.941], [6.1, 0.134, 6.14], [3.572, 7.342, 10.199], [7.479, 3.473, 2.232], [4.139, 1.122, 3.77], [7.151, 1.047, 2.65], [1.458, 9.663, 6.73], [8.506, 6.077, 8.825], [8.022, 1.439, 10.076], [4.201, 9.077, 7.74], [4.921, 9.936, 0.733], [2.769, 6.83, 6.977], [3.447, 8.331, 2.92], [4.526, 4.891, 1.041], [6.768, 7.131, 0.617], [3.876, 1.696, 6.874], [2.092, 10.017, 0.96], [3.168, 4.354, 6.066], [0.246, 9.873, 9.414], [6.369, 4.474, 6.335], [8.38, 2.198, 5.088], [0.751, 4.887, 8.395], [0.785, 6.935, 0.407], [0.907, 2.098, 5.455], [5.47, 7.185, 5.292], [10.157, 1.763, 2.337], [0.243, 7.137, 3.644], [1.302, 9.619, 3.82], [8.389, 9.228, 4.712], [2.525, 2.323, 9.979], [8.79, 0.604, 7.366], [4.541, 2.406, 1.53]], "B": [[8.01, 9.061, 9.306], [6.028, 0.33, 8.802], [4.588, 3.501, 8.198], [3.378, 4.181, 3.41], [0.541, 3.66, 0.535], [8.841, 3.173, 7.404], [9.491, 5.283, 1.85], [6.46, 4.947, 9.014]], "N": [[7.88, 7.701, 9.482], [10.194, 9.811, 7.682], [8.392, 1.943, 1.545], [10.15, 6.488, 1.95], [7.891, 0.45, 5.739], [4.778, 3.638, 6.79], [3.496, 8.763, 1.135]], "O": [[7.237, 7.856, 4.717], [4.109, 6.216, 6.012], [1.849, 7.881, 3.431], [3.492, 7.617, 8.417], [6.468, 5.551, 4.962], [9.338, 4.407, 7.906], [6.872, 5.446, 7.791], [2.553, 4.445, 4.435], [5.071, 9.563, 9.191], [3.518, 3.528, 0.618], [1.014, 2.832, 1.487], [0.024, 6.336, 9.102], [4.831, 1.089, 5.331], [5.575, 0.988, 7.615], [5.878, 3.634, 1.55], [7.332, 5.259, 10.027], [7.345, 9.888, 8.322], [5.08, 6.439, 0.361], [7.563, 9.763, 3.226], [8.798, 10.02, 10.076], [5.384, 0.933, 2.383], [9.764, 2.316, 6.564], [9.703, 4.449, 0.712], [5.35, 8.738, 6.399], [3.583, 1.067, 0.731], [3.734, 2.752, 3.173], [2.421, 2.612, 6.165], [0.993, 8.683, 0.19], [9.454, 6.232, 4.683], [9.955, 8.823, 4.141], [1.172, 3.583, 9.54], [8.519, 4.754, 2.742], [6.211, 8.805, 1.244], [1.398, 0.874, 9.904], [6.279, 1.083, 10.025], [2.052, 5.213, 7.257], [3.114, 10.012, 3.545], [5.352, 4.151, 9.174], [1.229, 0.399, 5.265], [3.624, 2.55, 8.537], [9.951, 2.225, 4.07], [2.347, 6.167, 0.215], [0.912, 0.289, 2.303], [3.047, 0.092, 7.315], [4.947, 7.923, 3.71], [8.448, 2.118, 8.462], [1.908, 8.085, 6.246], [7.181, 6.799, 2.364], [7.212, 2.47, 3.758], [3.934, 5.148, 2.666], [7.745, 3.338, 6.369]]}}, "run_times": ["melt and quench on the learned potential PET-MAD-S 1.6 (with VASP's single points, to correct its pressure), 6 runs (99 to 101 atoms): 6,334 to 6,759 s each on 4 vCPUs (AMD EPYC).", "r²SCAN+rVV10 relaxation in VASP, 6 runs (99 to 101 atoms): 182 to 498 s each on 16 vCPUs (AMD EPYC, Intel Xeon).", "r²SCAN response to a field in VASP, 4 runs (99 to 101 atoms): 392 to 1,128 s each on 16 vCPUs (AMD EPYC, Intel Xeon).", "r²SCAN+rVV10 force constants in VASP, 4 runs (99 to 101 atoms): 456 to 737 s each on 16 vCPUs (AMD EPYC).", "r²SCAN+rVV10 elastic constants in VASP, 6 runs (99 to 101 atoms): 536 to 872 s each on 16 vCPUs (AMD EPYC, Intel Xeon).", "HSE06 levels in VASP, 4 runs (99 to 101 atoms): 112 to 227 s each on 16 vCPUs (AMD EPYC).", "r²SCAN optical spectrum in VASP, 4 runs (99 to 101 atoms): 322 to 977 s each on 16 vCPUs (AMD EPYC, Intel Xeon)."]}